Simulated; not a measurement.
{"formula": "C5H5Cl2CuNO", "space_group": "P2_1/c", "property": "altermagnetism and spin splitting", "method": {"name": "r²SCAN+rVV10", "program": "dft", "known_error": "Its classing of a given order agreed with a second analysis for all 137 antiferromagnets in our tests, so it is as sure as the calculated order and structure."}, "notes": ["In the calculated order, spins are opposed in all of the Cu–Cu pairs at 3.25 Å and in none at 3.57 Å. The real crystal's pattern can be another.", "The remaining notes are on the crystal's structure and ground state.", "Without a U, the gap in r²SCAN+rVV10 of a compound with moments on an open d shell can be several times too narrow.", "r²SCAN+rVV10 can choose the wrong magnetic order, or give one to a crystal that really has none."], "values": {"is_altermagnet": false, "largest_spin_moment_within_a_sphere_μB": 0.57, "best_other_order_less_best_altermagnet_meV_per_magnetic_atom": -38}, "structure": {"cell": {"a": 5.843, "b": 13.492, "c": 9.562, "beta": 106.51}, "sites": [["N", "4e", 0.0755, 0.1808, 0.4633], ["H", "4e", 0.0836, 0.5899, 0.4818], ["H", "4e", 0.1534, 0.7339, 0.9245], ["H", "4e", 0.208, 0.0543, 0.8731], ["H", "4e", 0.2926, 0.13, 0.3427], ["H", "4e", 0.3989, 0.1979, 0.7843], ["Cu", "4e", 0.2758, 0.5211, 0.0907], ["C", "4e", 0.0085, 0.1484, 0.9788], ["C", "4e", 0.0348, 0.7554, 0.9879], ["C", "4e", 0.1675, 0.1296, 0.8979], ["C", "4e", 0.2232, 0.1958, 0.3805], ["C", "4e", 0.2751, 0.2087, 0.8485], ["O", "4e", 0.0323, 0.0873, 0.4967], ["Cl", "4e", 0.3701, 0.618, 0.2862], ["Cl", "4e", 0.3978, 0.5729, 0.8541]], "relaxed_in": "r²SCAN+rVV10", "starting_structure": "a measured one from the Crystallography Open Database"}, "ground_state": {"method": "r²SCAN+rVV10", "program": "dft", "energy_above_hull_meV_per_atom": 332, "magnetic_order": "antiferromagnetic"}, "notes_on_the_results": {"notes": ["It isn't an altermagnet, since a translation takes one spin's atoms to the other's, which makes the two spins' bands the same at every k-point. Of the orders that were searched, the best altermagnet lies 38 meV per Cu higher. That compares the best order of each sort on the structure and k-points of the search's rougher runs, and so leaves out what each gains by relaxing."]}}